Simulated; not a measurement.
{"reaction": "TiCl(NH2)3 → Ti(NH2)3 + Cl", "what": "Loss of Cl from triamidochlorotitanium as a radical, in the gas", "ligands": {"NH2": "amido"}, "about": "Each species is calculated as one uncharged molecule in vacuum, in its lowest form found, whatever its form in a real solid, liquid or vapour. Molecules are chosen to fill series, and some have never been made.", "series": ["Loss of Cl from MCl(NH2)3 as a radical, in the gas", "Loss of X from Ti(NH2)3X as a radical, in the gas", "Loss of Cl from TiClZ3 as a radical, in the gas", "Loss of Cl from TiClₙ(NH2)₄₋ₙ as a radical, in the gas"], "method": {"program": "The DFT code, in Gaussian basis sets, with all electrons and scalar relativity (X2C).", "structures": "Shapes, conformers and spins were searched with the learned potential OrbMol-v2. The lowest few of each spin were then relaxed in PBE0-D3(BJ), which also gave the harmonic vibrations. That used x2c-TZVPPall on C and H, and the energies' basis on other atoms.", "energies": "Single points on those structures, each with a search for lower electronic states, in x2c-TZVPPall (quadruple zeta from K on) with added diffuse functions, and with no counterpoise correction. Open shells are unrestricted, and so is a singlet where that lowers it. Each species has the spin that is lowest in ωB97M-V, which is the main method. ωB97M(2) is a double hybrid. Its second-order term can fail badly for a partly filled d shell, above all in the first row.", "CCSD(T)": "On restricted Hartree–Fock orbitals, in x2c-TZVPPall, plus MP2's change on going to x2c-QZVPPall with added diffuse functions. Hf to Hg instead have cc-pwCVTZ-PP and cc-pwCVQZ-PP, with core potentials. The valence is correlated, with any shells just under it, and the rest is frozen. It isn't extrapolated to a complete basis.", "thermal_terms": "An ideal gas at 1 bar, of rigid rotors with PBE0-D3(BJ)'s unscaled harmonic vibrations. The entropy of modes under about 100 cm⁻¹ is damped by Grimme's formula. Only one conformer counts, so entropies and free energies of floppy molecules are rough. All the methods share these terms, and the spin–orbit shift.", "charges_and_bond_orders": "Intrinsic charges and spin populations come from the DFT code's own form of intrinsic atomic orbitals, and bond orders are Wiberg–Mayer indices in similar orbitals.", "spin_orbit_coupling": "Only degenerate radicals' first-order lowering is counted, from their PBE0 orbitals, or for a free atom from the DFT code's built-in PBE atom."}, "check_against_measurements": "On 30 measured transition metals' bond enthalpies (nearly all to F, Cl or methyl, and none of them to Zr or Hf), ωB97M-V is off by a mean of 18 kJ/mol (4.8%), and passes the marks that were set beforehand. Its changes between like molecules are 23% off, and 47 of the 49 clear ones have the right sign. The other methods' mean errors are PBE0-D3(BJ) 3.7%, r²SCAN-D4 6.2%, ωB97M(2) 5.3%, CCSD(T) 3.8% on 25. CCSD(T)'s leaves out 1 case with a free Cu atom or opposed spins, withheld by a rule made after this check showed that such values can be far off.", "check_of_the_search": "Of 139 random reactions that were searched again, with 2.5 times the effort and other random starts, 0 of 263 species and 2 of 32 saddles came out over 4 kJ/mol lower. The largest fall in a barrier was 41 kJ/mol (13%). The reaction enthalpies moved by a mean of 0.1 kJ/mol (0.04%). That leaves out 1 whose repeat hadn't ended.", "products_less_reactants": {"enthalpy_at_298_K_kJ_per_mol": {"ωB97M-V": 428.4, "PBE0-D3(BJ)": 436.5, "r²SCAN-D4": 461.9, "ωB97M(2)": 443.4, "CCSD(T)": 443.4}, "agreement": "The 5 values agree on its sign. They span 34 kJ/mol, or 8% of ωB97M-V's.", "its_parts_kJ_per_mol": {"ωB97M-V electronic energy": 437.5, "spin–orbit shift": -3.7, "PBE0-D3(BJ) zero-point energy": -10.4, "heating to 298 K": 5.0}, "PBE0-D3(BJ)_entropy_at_298_K_J_per_mol_K": 144, "ωB97M-V_Gibbs_energy_at_1_bar_kJ_per_mol": {"298 K": 385, "500 K": 356, "700 K": 327}, "D3(BJ)_dispersion's_part_of_PBE0's_value_kJ_per_mol": 7.8}, "the_broken_bond_in_PBE0-D3(BJ)": {"ligand": "Cl", "distances_Å": {"Ti–Cl": 2.238}, "bond_order": 0.84, "relaxed_force_constant_N_per_m": 209, "ligand's_intrinsic_charge_e": -0.47, "ligand's_Bader_charge_e": -0.66, "electronic_energy_to_part_the_unrelaxed_fragments_kJ_per_mol": 491, "their_relaxation_afterwards_kJ_per_mol": {"the rest": -45, "the ligand": 0}}, "ceilings_on_the_rate": {"method": "A rough ceiling, as no path was searched: the equilibrium constant, times the rate at which the two products would rejoin if every collision of hard spheres 5 Å across did so, and at most kT/h. A barrier to rejoining, a change of spin or the need to line up makes the real rate lower, perhaps by powers of ten. It's the forward rate alone, in the high-pressure limit, so a small molecule at a reactor's pressure can be far slower, and a surface far faster. The rates aren't checked against measurements, and an error of 10 kJ/mol changes one 8-fold at 300 °C. The methods share their entropies, whose error can be tenfold too, and isn't in the spread.", "200 °C": {"log10_of_the_rate_per_s": {"ωB97M-V": -29.9, "PBE0-D3(BJ)": -30.8, "r²SCAN-D4": -33.6, "ωB97M(2)": -31.5, "CCSD(T)": -31.5}, "spread_across_methods_in_powers_of_ten": 3.7, "in_ωB97M-V": {"set_by": "the products' parting", "ΔH_kJ_per_mol": 429, "log10_of_the_prefactor_of_exp(−ΔH/RT)_per_s": 17.5}}, "300 °C": {"log10_of_the_rate_per_s": {"ωB97M-V": -21.7, "PBE0-D3(BJ)": -22.4, "r²SCAN-D4": -24.7, "ωB97M(2)": -23.0, "CCSD(T)": -23.0}, "spread_across_methods_in_powers_of_ten": 3.1, "in_ωB97M-V": {"set_by": "the products' parting", "ΔH_kJ_per_mol": 429, "log10_of_the_prefactor_of_exp(−ΔH/RT)_per_s": 17.5}}, "400 °C": {"log10_of_the_rate_per_s": {"ωB97M-V": -15.9, "PBE0-D3(BJ)": -16.5, "r²SCAN-D4": -18.5, "ωB97M(2)": -17.1, "CCSD(T)": -17.1}, "spread_across_methods_in_powers_of_ten": 2.6, "in_ωB97M-V": {"set_by": "the products' parting", "ΔH_kJ_per_mol": 430, "log10_of_the_prefactor_of_exp(−ΔH/RT)_per_s": 17.4}}}, "species": [{"species": "TiCl(NH2)3", "name": "triamidochlorotitanium", "formula": "H6ClN3Ti", "spin": "singlet", "starts_relaxed": {"by the learned potential": 32, "by DFT, until clearly higher": 1}, "in_PBE0-D3(BJ)": {"bonds_to_the_centre": [{"ligand": "Cl", "count": 1, "distances_Å": {"Ti–Cl": 2.238}, "bond_order": 0.84, "relaxed_force_constant_N_per_m": 209, "ligand's_intrinsic_charge_e": -0.47}, {"ligand": "NH2", "count": 3, "distances_Å": {"Ti–N": 1.872}, "bond_order": 1.12, "relaxed_force_constant_N_per_m": 346, "ligand's_intrinsic_charge_e": -0.3}], "angles_degrees": {"Cl–Ti–N": [112], "N–Ti–N": [107]}, "centre's_charge_e": {"intrinsic": 1.37, "Bader": 2.16}, "dipole_moment_D": 2.9, "highest_filled_level_eV": -7.58, "orbital_gap_eV": 6.23, "zero_point_energy_kJ_per_mol": 200.5, "entropy_at_298_K_J_per_mol_K": 377, "strongest_harmonic_infrared_bands_[cm⁻¹,km/mol]": [[441, 309], [712, 121], [734, 411], [1517, 139], [3564, 163]], "atoms_Å": "Ti 0.000 0.000 0.000; Cl -0.278 2.063 -0.820; N 1.369 -0.921 -0.884; H 1.295 -1.833 -1.308; H 2.257 -0.497 -1.116; N 0.446 0.028 1.818; H -0.017 0.625 2.489; H 1.238 -0.429 2.243; N -1.555 -1.029 -0.169; H -2.122 -1.036 -1.006; H -2.017 -1.535 0.571"}}, {"species": "Ti(NH2)3", "name": "triamidotitanium", "formula": "H6N3Ti", "spin": "doublet", "⟨S²⟩_in_ωB97M-V": 0.753, "starts_relaxed": {"by the learned potential": 32, "by DFT, until clearly higher": 1}, "in_PBE0-D3(BJ)": {"bonds_to_the_centre": [{"ligand": "NH2", "count": 3, "distances_Å": {"Ti–N": 1.906}, "bond_order": 1.03, "relaxed_force_constant_N_per_m": 311, "ligand's_intrinsic_charge_e": -0.4}], "angles_degrees": {"N–Ti–N": [120]}, "centre's_charge_e": {"intrinsic": 1.21, "Bader": 1.81}, "centre's_intrinsic_spin_population": 1.09, "dipole_moment_D": 0.0, "highest_filled_level_eV": -4.88, "orbital_gap_eV": 4.13, "zero_point_energy_kJ_per_mol": 190.1, "entropy_at_298_K_J_per_mol_K": 356, "strongest_harmonic_infrared_bands_[cm⁻¹,km/mol]": [[432, 358], [716, 515], [1529, 113], [3559, 100], [3652, 50]], "atoms_Å": "Ti 0.000 0.000 0.000; N -1.189 -0.685 1.323; H -1.140 -0.503 2.316; H -1.980 -1.292 1.153; N -0.232 -0.479 -1.830; H 0.333 -0.156 -2.605; H -0.942 -1.099 -2.195; N 1.421 1.164 0.507; H 1.617 1.488 1.445; H 2.111 1.564 -0.114"}}, {"species": "Cl", "name": "chlorine atom", "formula": "Cl", "smiles": "[Cl]", "spin": "doublet", "⟨S²⟩_in_ωB97M-V": 0.752}], "run_times": ["search over shapes, conformers and spins, with the learned potential OrbMol-v2, 2 runs (10 to 11 atoms): 59 to 62 s each on 4 vCPUs (AMD EPYC).", "PBE0-D3(BJ) relaxations and vibrations, in the DFT code, 3 runs (1 to 11 atoms): 5 to 223 s each on 4 vCPUs (AMD EPYC, Intel Xeon).", "single points in four functionals, with PBE0's charges and bond orders, in the DFT code, 3 runs (1 to 11 atoms): 7 to 94 s each on 4 vCPUs (AMD EPYC, Intel Xeon).", "CCSD(T) in a triple-zeta basis, and MP2 in a quadruple-zeta one, in the DFT code (11 atoms): 64 s on 16 vCPUs (AMD EPYC).", "CCSD(T) in a triple-zeta basis, and MP2 in a quadruple-zeta one, in the DFT code (10 atoms): 270 s on 8 vCPUs (AMD EPYC).", "CCSD(T) in a triple-zeta basis, and MP2 in a quadruple-zeta one, in the DFT code (1 atoms): 4 s on 4 vCPUs (AMD EPYC).", "PBE0-D3(BJ) single points of the two unrelaxed fragments, in the DFT code (10 atoms): 15 s on 4 vCPUs (AMD EPYC)."]}